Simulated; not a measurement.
{"formula": "CsMnS2", "space_group": "C2/m", "property": "relaxed structure and formation energy", "method": {"name": "r²SCAN+rVV10", "program": "dft", "known_error": "On compounds with a large volume per atom in our tests, it missed measured formation enthalpies by 0.06 eV per atom and volumes by 1.7% on average. Its competing phases and elements may have used any of our builds. Put on one zero, their energies agreed within 0.13 meV per atom in nine of ten, but about one magnetic run in fifty ended in another state."}, "notes": ["DFT took every step of the relaxation. No distortion of lower symmetry was looked for, except any that an order of spins or orbitals brings, so the crystal may be unstable against one.", "The hull is built from a list of measured and predicted phases of these elements, in the same method. Most of those were relaxed by a learned potential and then loosely by DFT, which in a few left the potential's cell as it was.", "In our tests the cohesive energies of 22 transition metals missed by 0.4 eV per atom on average, and a compound carries its elements' errors in proportion.", "A label such as S1 counts that element's sites, in the structure's order.", "The formation energy is relative to bcc Cs, antiferromagnetic δ-Mn (lower in r²SCAN+rVV10 than its usual form) and orthorhombic S₈.", "Without a U, the gap in r²SCAN+rVV10 of a compound with moments on an open d shell can be several times too narrow.", "r²SCAN+rVV10 can choose the wrong magnetic order, or give one to a crystal that really has none."], "caution": "Some of these results are doubtful; see the notes after them.", "structure": {"cell": {"a": 12.631, "b": 5.74, "c": 7.078, "beta": 114.06}, "sites": [["Cs", "4i", 0.1717, 0, 0.6639], ["Mn", "4g", 0, 0.2524, 0], ["S", "4i", 0.1467, 0, 0.1528], ["S", "4i", 0.4686, 0, 0.7366]], "relaxed_in": "r²SCAN+rVV10", "before_relaxation": {"source": "a guess, made by putting other elements into another crystal's structure, and relaxing or resizing it with learned potentials", "space_group": "Immm", "cell": {"a": 5.755, "b": 7.15, "c": 11.93}, "sites": [["Cs", "4i", 0, 0, 0.3216], ["Mn", "4e", 0.2487, 0, 0], ["S", "4g", 0, 0.251, 0], ["S", "4j", 0.5, 0, 0.1507]]}}, "values": {"formation_energy_eV_per_atom": -1.186, "energy_above_hull_meV_per_atom": 41, "cohesive_energy_eV_per_atom": 3.78, "band_gap_eV": 0.4, "gap_is_direct": false, "least_direct_gap_eV": 0.63, "density_g_per_cm3": 3.57, "volume_Å3_per_atom": 29.29, "magnetic_order": "antiferromagnetic", "kind_of_order_is_decided_in_this_method": true, "net_moment_μB_per_formula_unit": 0.0, "dimensions_of_bonding": 3, "is_polar": false, "nearest_neighbours_Å": {"Mn–S": 2.25, "Cs–S": 3.5}, "neighbours": {"Cs": "9 S at 3.50 to 4.02 Å and 1 Cs at 4.00 Å [2 more S at 4.70 to 4.79 Å]", "Mn": "4 S at 2.25 Å and 2 Mn at 2.84 and 2.90 Å [MnS₄, with angles of 100, 102 and 130°]", "S1": "2 Mn at 2.25 Å (80° apart) and 4 Cs (1 at 3.50, 2 at 3.57 and 1 at 3.60 Å)", "S2": "2 Mn at 2.25 Å (78° apart) and 5 Cs (1 at 3.57, 2 at 3.91 and 2 at 4.02 Å)"}, "lowest_mixture_of_other_formulas": [{"formula": "Cs2Mn3S4", "space_group": "Ibam", "share_of_atoms": 0.75, "formation_energy_eV_per_atom": -1.342, "structure_is_from": "the Materials Project"}, {"formula": "Cs2S5", "space_group": "P2_12_12_1", "share_of_atoms": 0.146, "formation_energy_eV_per_atom": -0.779, "structure_is_from": "the Materials Project"}, {"formula": "Cs2S3", "space_group": "Cmc2_1", "share_of_atoms": 0.104, "formation_energy_eV_per_atom": -1.021, "structure_is_from": "the Materials Project"}], "energy_above_that_mixture_meV_per_atom": 41}, "notes_on_the_results": {"notes": ["The crystal's relaxation began in space group Immm with 8 atoms in the primitive cell, and didn't keep that symmetry.", "Through its 4 S, Mn shares edges with 2 Mn. That count leaves out Cs.", "Started from a learned potential's guess instead, DFT relaxes the crystal into another form, which isn't clearly lower.", "Another structure of this formula, one built by analogy with a form of CsFeS₂, in space group Immm, lies 23 meV per atom above the crystal.", "Against the structure on which the magnetic orders were first compared, the lowest one's relaxation strains the crystal by up to 9.9% and shifts atoms by up to 0.38 Å.", "The band gap is indirect, from the zone-boundary point k = (0.5, 0.5, 0) to the zone-boundary point k = (1, 0, −0.5). The least direct gap lies at the zone-boundary point k = (1, 0, −0.5). Here k is in the reciprocal axes of the conventional cell."]}, "run_times": {"relaxation_and_ground_state": ["The learned potential PET-OMat, first guess at the structure, which DFT may not use (8 atoms): 11 s on 4 vCPUs (AMD EPYC).", "r²SCAN+rVV10 single point, 18 runs: from 7 s (8 atoms, 72 k-points, light settings) to 33 s (8 atoms, 144 k-points, spin-polarised, light settings) on 4 vCPUs (Intel Xeon), summing to 5.2 min.", "r²SCAN+rVV10 single point, 45 runs (spin-polarised): from 5 s (16 atoms, 48 k-points, light settings) to 47 s (16 atoms, 100 k-points) on 16 vCPUs, summing to 8.4 min.", "r²SCAN+rVV10 relaxation, 20 runs (spin-polarised): from 8 s (8 atoms, 80 k-points, 6 steps) to 48 s (16 atoms, 100 k-points, 8 steps) on 16 vCPUs, summing to 7.4 min.", "r²SCAN+rVV10 single point with band energies, 2 runs (8 atoms, 200 k-points, spin-polarised): 9 s (bands at 12 k-points) and 23 s (bands at 141 k-points) on 16 vCPUs (AMD EPYC).", "Together these used 4.7 vCPU-hours."]}}